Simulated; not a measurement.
{"formula": "Ni8Ir2Zn", "space_group": "C2/m", "property": "orbital make-up of the electronic states", "method": {"name": "r²SCAN, with Löwdin's projections of the states", "program": "our DFT code", "known_error": "In our tests on 61 crystals, our DFT code and VASP agreed within 0.05 eV on a centre and 1 point on a share nine times in ten, but another choice of orbitals often changes a share by 10 to 60% of itself, and typically moves a centre by 0.1 eV, or by 0.3 for an early metal's d and 0.7 for a metal's p."}, "notes": ["Our DFT code projects the states on free atoms' orbitals, made orthogonal by Löwdin's method, and our own script averages over energy, so counts and shares are approximate.", "A shell's centre is the mean energy of the middle 80% of its filled states, over all its element's atoms, and its marks are the means around their 10% and 90% points. Its count includes its share of the bonds, so a formally empty shell has one too.", "In our tests against measurement (in arXiv:1505.05245 and arXiv:2007.11150), r²SCAN put the d states of Zn and Cd 1.6 to 3.2 eV too high.", "Energies are from the Fermi level, and states are counted down to −12 eV, or −17 for Zn 3d. A shell may have gaps between its marks, so its centre is a mean and needn't be a level. Weight in a distant band can pull a mark far out, and the centre too.", "Densities of states are of both spins, and are converged to about 5%, except beside narrow peaks and in dips. Those at the Fermi level are averaged over about 0.1 eV, so beside a steep edge they take in its tail.", "The rest of the states lies in shells that aren't named, such as most elements' outer s, or in no orbital, as between the atoms. Most metals' empty p shells aren't projected on, so their neighbours' counts and shares take in part of that weight.", "These states are calculated without spin–orbit coupling, which would split Ir 5d.", "The remaining notes are on the crystal's structure and ground state.", "r²SCAN can give a metal moments that are too large, or that the real one lacks, and can choose the wrong order."], "values": {"filled_shells": {"Ni 3d": {"electrons_per_atom": 8.8, "centre_eV": -2.18, "lower_mark_eV": -4.2, "upper_mark_eV": -0.7}, "Ir 5d": {"electrons_per_atom": 8.0, "centre_eV": -3.76, "lower_mark_eV": -6.0, "upper_mark_eV": -0.7}, "Zn 3d": {"electrons_per_atom": 10.0, "centre_eV": -7.36, "lower_mark_eV": -7.5, "upper_mark_eV": -6.6}}, "states_at_the_fermi_level_per_eV_per_atom": 0.97, "mean_states_per_eV_per_atom_in_ranges_from_the_fermi_level": {"−1.5 to 0 eV": 1.65, "−0.3 to 0 eV": 0.95, "0 to 0.3 eV": 1.05, "0 to 1.5 eV": 0.65}, "shares_at_the_fermi_level_percent": {"Ni 3d": 74, "Ir 5d": 18, "the rest": 8}, "states_at_the_fermi_level_per_eV_per_atom_of_its_element": {"Ni 3d": 0.99, "Ir 5d": 0.94, "Zn 3d": 0.014}}, "structure": {"cell": {"a": 12.881, "b": 3.594, "c": 5.677, "beta": 105.68}, "sites": [["Ni", "4i", 0.0875, 0, 0.4549], ["Ni", "4i", 0.1809, 0, 0.9137], ["Ni", "4i", 0.3663, 0, 0.8205], ["Ni", "4i", 0.4543, 0, 0.2759], ["Ir", "4i", 0.2743, 0, 0.3579], ["Zn", "2a", 0, 0, 0]], "relaxed_in": "r²SCAN", "starting_structure": "a calculated one from the Alexandria database"}, "ground_state": {"method": "r²SCAN", "program": "our DFT code", "energy_above_hull_meV_per_atom": 19, "magnetic_order": "ferromagnetic"}, "notes_on_the_results": {"notes": ["Within 1.5 eV of the Fermi level the density of states, per eV and atom and averaged over about 0.1 eV, is highest (2.32) at the lower end of that range. Within 1.5 eV of the Fermi level it is lowest (0.34) at the upper end of that range."]}, "run_times": {"this_property": ["Our DFT code, r²SCAN single point with density of states (11 atoms, 700 k-points, 4,332-point k-mesh for the density of states, spin-polarised): 4.7 min on 16 vCPUs (Intel Xeon)."]}}